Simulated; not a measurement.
{"formula": "CoP3O9", "space_group": "Pccn", "property": "Bader charges", "method": {"name": "r²SCAN+U (U = 2.3 eV on Co), with Bader's analysis of the density", "program": "our DFT code", "known_error": "In our tests on over 100 crystals, our DFT code's and VASP's mean charges of an element differed by 0.01 e in the median, and by about 0.3 e at most, in perchlorates, where our DFT code's match a calculation with all the electrons."}, "notes": ["Sites are numbered by element in the order of the structure's list, and are given only where an element's atoms differ by 0.05 e or more.", "A Bader charge is not an oxidation state: in a salt it's usually smaller, and in an alloy it also counts how the atoms share the space.", "Our own script averages the atoms' charges, and gives any maximum of the density on a bond between two like atoms of a non-metal or metalloid to those atoms.", "The remaining notes are on the crystal's structure and ground state.", "In our tests on oxides, the gap in r²SCAN with a U missed measured ones by 0.5 eV on average, and was about as often too wide as too narrow.", "r²SCAN+U can choose the wrong magnetic order, or give one to a crystal that really has none."], "values": {"mean_charges_e": {"Co": 1.95, "P": 3.9, "O": -1.52}, "charges_of_unlike_sites_e": {"O1": -1.59, "O2": -1.6, "O3": -1.49, "O4": -1.45, "O5": -1.49}, "mean_basin_volumes_Å3": {"Co": 7.4, "P": 2.8, "O": 15.9}}, "structure": {"cell": {"a": 6.311, "b": 10.652, "c": 9.693}, "sites": [["Co", "4a", 0, 0, 0], ["P", "4c", 0.25, 0.25, 0.0727], ["P", "8e", 0.1393, 0.6321, 0.7941], ["O", "4d", 0.25, 0.75, 0.2207], ["O", "8e", 0.0892, 0.1911, 0.6767], ["O", "8e", 0.1116, 0.5298, 0.6914], ["O", "8e", 0.1532, 0.1506, 0.9842], ["O", "8e", 0.2468, 0.6006, 0.9264]], "relaxed_in": "r²SCAN+U (U = 2.3 eV on Co)", "starting_structure": "a calculated one from the Materials Project"}, "ground_state": {"method": "r²SCAN+U", "program": "our DFT code", "energy_above_hull_meV_per_atom": 0, "magnetic_order": "antiferromagnetic", "kind_of_order_is_decided_in_this_method": false}, "notes_on_the_results": {"notes": ["The basins leave out 3% of the cell, where the density is under 0.001 electrons per bohr³."]}, "run_times": {"this_property": ["Our DFT code, r²SCAN+U single point with Bader charges (52 atoms, 60 k-points, spin-polarised): 4.3 min on 16 vCPUs (Intel Xeon)."]}}